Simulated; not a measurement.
{"formula": "ZrRh6Ga5", "space_group": "Cmmm", "property": "relaxed structure and formation energy", "method": {"name": "r²SCAN", "program": "dft", "known_error": "On alloys and other crystals with few anions or none in our tests, it missed measured formation enthalpies by 0.05 eV per atom and volumes by 1.5% on average. Its competing phases and elements may have used any of our builds. Put on one zero, their energies agreed within 0.13 meV per atom in nine of ten, but about one magnetic run in fifty ended in another state."}, "notes": ["A learned potential took the relaxation's first steps, and DFT finished it. No distortion of lower symmetry was looked for, except any that an order of spins or orbitals brings, so the crystal may be unstable against one.", "The hull is built from a list of measured and predicted phases of these elements, in the same method. Most of those were relaxed by a learned potential and then loosely by DFT, which in a few left the potential's cell as it was.", "In our tests the cohesive energies of 22 transition metals missed by 0.4 eV per atom on average, and a compound carries its elements' errors in proportion.", "The states at the Fermi level are averaged over about 0.1 eV.", "A label such as Rh1 counts that element's sites, in the structure's order.", "The formation energy is relative to ω-Zr (lower in r²SCAN than its usual form), fcc Rh and α-Ga.", "Our list of phases has no other structure of this formula, so none was compared."], "values": {"formation_energy_eV_per_atom": -0.794, "energy_above_hull_meV_per_atom": 7, "cohesive_energy_eV_per_atom": 5.17, "band_gap_eV": 0.0, "states_at_fermi_level_per_eV_per_atom": 0.27, "unenhanced_sommerfeld_coefficient_mJ_per_K2_per_mol_of_atoms": 0.64, "density_g_per_cm3": 10.3, "volume_Å3_per_atom": 14.21, "magnetic_order": "none", "dimensions_of_bonding": 3, "is_polar": false, "nearest_neighbours_Å": {"Rh–Ga": 2.57, "Zr–Rh": 2.71}, "neighbours": {"Zr": "8 Rh at 2.71 Å and 6 Ga (4 at 2.97 and 2 at 3.23 Å)", "Rh1": "6 Ga (2 at 2.57, 2 at 2.59 and 2 at 2.72 Å), 2 Zr at 2.71 Å and 5 Rh (4 at 3.00 and 1 at 3.03 Å)", "Rh2": "7 Ga at 2.60 to 2.67 Å, 1 Zr at 2.71 Å and 4 Rh (2 at 2.90 and 2 at 3.00 Å)", "Ga1": "8 Rh (4 at 2.59 and 4 at 2.66 Å), 4 Ga at 2.95 Å and 2 Zr at 3.23 Å", "Ga2": "8 Rh (2 at 2.63, 4 at 2.67 and 2 at 2.72 Å), 2 Ga at 2.95 Å and 2 Zr at 2.97 Å", "Ga3": "8 Rh (2 at 2.57, 2 at 2.60 and 4 at 2.62 Å) and 4 Ga (2 at 2.95 and 2 at 2.99 Å)"}, "lowest_mixture_of_other_formulas": [{"formula": "RhGa", "space_group": "Pm-3m", "share_of_atoms": 0.667, "formation_energy_eV_per_atom": -0.727, "structure_is_from": "the Materials Project"}, {"formula": "Rh2ZrGa", "space_group": "I4/mmm", "share_of_atoms": 0.333, "formation_energy_eV_per_atom": -0.945, "structure_is_from": "OQMD"}], "energy_above_that_mixture_meV_per_atom": 7}, "structure": {"cell": {"a": 4.194, "b": 12.58, "c": 6.462}, "sites": [["Zr", "2a", 0, 0, 0], ["Rh", "4l", 0, 0.5, 0.2658], ["Rh", "8n", 0, 0.1702, 0.2565], ["Ga", "2d", 0, 0, 0.5], ["Ga", "4i", 0, 0.3323, 0], ["Ga", "4j", 0, 0.3348, 0.5]], "relaxed_in": "r²SCAN", "before_relaxation": {"source": "a calculated one from the Alexandria database", "space_group": "Cmmm", "cell": {"a": 4.225, "b": 12.705, "c": 6.551}, "sites": [["Zr", "2a", 0, 0, 0], ["Rh", "4l", 0, 0.5, 0.2668], ["Rh", "8n", 0, 0.1703, 0.256], ["Ga", "2d", 0, 0, 0.5], ["Ga", "4i", 0, 0.333, 0], ["Ga", "4j", 0, 0.3345, 0.5]]}}, "notes_on_the_results": {"notes": ["The relaxed crystal is itself among the listed phases, one from Alexandria.", "No lower state came from starting with parallel spins."]}, "run_times": {"relaxation_and_ground_state": ["The learned potential PET-MAD, first guess at the structure, which DFT may not use (12 atoms): 11 s on 4 vCPUs (Intel Xeon).", "r²SCAN single point, 5 runs (12 atoms): from 11 s (192 k-points, light settings) to 25 s (480 k-points) on 4 vCPUs (AMD EPYC), summing to 88 s.", "r²SCAN relaxation, 2 runs (12 atoms): 11 s (216 k-points, 5 steps) and 14 s (480 k-points, 4 steps) on 16 vCPUs (AMD EPYC).", "r²SCAN single point with band energies (12 atoms, 240 k-points, bands at 220 k-points): 15 s on 16 vCPUs (AMD EPYC).", "Together these used 17 vCPU-minutes."]}}